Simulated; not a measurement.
{"formula": "Ag5VS4F2", "space_group": "Amm2", "property": "surface energy and band edges", "of": {"face": "(1 3 1)", "terminations": ["0.5 Ag (out of AgF), with S at 0.57 Å beneath it as cut", "Ag0.5F (out of AgF), with F at 0.33 Å beneath it as cut"]}, "method": {"name": "r²SCAN on a slab", "program": "dft"}, "notes": ["The cut shares one plane's atoms unevenly between the two sides, and a face that ends in a whole plane can have very different values.", "The cut breaks 8.2 Ag–S (2.51 to 2.69 Å), 5.0 Ag–F (2.37 to 2.59 Å) and 1.3 V–S (2.17 Å) bonds per nm², for the two new faces together.", "The slab's two sides differ, so its energy and stress are their means, and any pair of numbers is in the order of the terminations.", "The slab is bare and stoichiometric. A learned potential (PET-OMat) chose its cut.", "The remaining notes are on the crystal's structure and ground state.", "r²SCAN puts Cu's and Ag's filled d levels too high, so such a compound's gap is typically 0.6 to 1.1 eV too narrow, and can close."], "caution": "Some of these results are doubtful; see the notes after them.", "values": {"mean_surface_energy_J_per_m2": null, "ionisation_energy_eV": null, "electron_affinity_eV": null}, "structure": {"cell": {"a": 6.913, "b": 11.184, "c": 5.92}, "sites": [["Ag", "2a", 0, 0, 0], ["Ag", "8f", 0.2535, 0.1921, 0.4691], ["V", "2b", 0.5, 0, 0.9067], ["S", "4c", 0.2475, 0, 0.6884], ["S", "4e", 0.5, 0.1558, 0.125], ["F", "4d", 0, 0.186, 0.1928]], "relaxed_in": "r²SCAN", "starting_structure": "a calculated one, made by putting other elements into a structure from the Materials Project or the Crystallography Open Database and relaxing it with the learned potential PET-OMat", "slab": {"atoms": 144, "thickness_A": 17.2, "surface_cell": {"a": 9.37, "b": 17.26, "gamma": 80.3}}}, "ground_state": {"method": "r²SCAN", "program": "dft", "energy_above_hull_meV_per_atom": 197, "magnetic_order": "none"}, "notes_on_the_results": {"notes": ["As cut, the slab seems to have an electric field inside, from a polar cut or from charge that passes between its sides, and it wasn't relaxed. Another termination of this face needn't have one. Such a field tilts a slab's levels, and makes its energy depend on its thickness. So its figures are unreliable, and none is given as a value."], "on_the_method": {"known_error": "None applies, since it gives no value."}}, "run_times": {"this_property": ["The learned potential PET-OMat, first guess at the structure, which DFT may not use (12 atoms): 14 s on 4 vCPUs (AMD EPYC).", "The learned potential PET-OMat, screening and relaxations of candidate slabs, 2 runs (at most 128 atoms): 2.2 min (1 face) and 4.9 min (12 faces) on 16 vCPUs.", "r²SCAN single point, 5 runs: from 35 s (36 atoms, 25 k-points, cell with vacuum) to 11 min (144 atoms, 24 k-points, cell with vacuum) on 16 vCPUs, summing to 19 min.", "r²SCAN single point, 3 runs: from 29 s (12 atoms, 175 k-points) to 44 s (24 atoms, 25 k-points, cell with vacuum) on 4 vCPUs, summing to 1.7 min.", "r²SCAN relaxation in a fixed cell, 2 runs (16 k-points, cell with vacuum): 25 s (24 atoms, 7 steps) and 36 s (36 atoms, 6 steps) on 16 vCPUs (AMD EPYC).", "r²SCAN single point with band energies (36 atoms, 25 k-points, bands at 22 k-points, cell with vacuum): 55 s on 16 vCPUs (AMD EPYC).", "r²SCAN single point with band energies (12 atoms, 90 k-points, bands at 1 k-point): 18 s on 4 vCPUs (AMD EPYC).", "HSE06 single point with band energies (12 atoms, 90 k-points, bands at 5 k-points): 36 s on 16 vCPUs (AMD EPYC).", "HSE06 single point (24 atoms, 9 k-points, cell with vacuum): 55 s on 16 vCPUs (AMD EPYC).", "Together these used 8.2 vCPU-hours.", "These runs were for 2 cuts of its faces together."]}}